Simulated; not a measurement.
{"formula": "BeSiAs2", "space_group": "I-42d", "property": "self-trapping of a carrier as a small polaron", "of": {"carrier": "hole"}, "method": {"name": "r²SCAN supercell at one k-point, searched from several distortions in PBEsol, with the carrier's self-interaction avoided by taking its energy from an orbital of the distorted, neutral cell and its forces from a run with a twentieth of it", "program": "VASP 6.6.1, with our DFT code for the permittivities", "known_error": "In 34 cases in oxides and halides, of which only three were free holes, it agreed with measurement on whether a carrier traps itself."}, "notes": ["A starting distortion around a single atom was calculated for As, and for no other element.", "The remaining notes are on the crystal's structure and ground state.", "The gap in r²SCAN is typically 20 to 30% too narrow, by our tests."], "structure": {"cell": {"a": 5.334, "c": 10.646}, "sites": [["Be", "4a", 0, 0, 0], ["Si", "4b", 0, 0, 0.5], ["As", "8d", 0.2331, 0.25, 0.125]], "relaxed_in": "r²SCAN", "starting_structure": "a calculated one from the Materials Project"}, "values": {"trapping_energy_eV": 0.0}, "ground_state": {"method": "r²SCAN", "program": "our DFT code", "energy_above_hull_meV_per_atom": 0, "magnetic_order": "none"}, "notes_on_the_results": {"notes": ["The supercell has 48 atoms, and its images lie 10.0 Å apart. In that cell, at one mean-value k-point, away from Γ, VASP relaxed one starting distortion with PBEsol, in which it never bound the hole, and then that one with r²SCAN. In r²SCAN, at that k-point, the undistorted cell's highest filled orbital is 79% on As, 13% on Be and 8% on Si, counting only what lies within spheres about the atoms.", "No self-trapped hole was found. From the likeliest starting structure it spread too far to count as localised in both functionals, even when the forces that it exerts on the atoms were artificially increased. So the trapping energy is given as 0. A large polaron, wider than the cell, isn't ruled out."]}, "run_times": {"this_property": ["Our DFT code, r²SCAN single point (8 atoms, 75 k-points): 7 s on 4 vCPUs (AMD EPYC).", "Our DFT code, r²SCAN DFPT Γ-point phonons, permittivity and Born charges with their ground state (8 atoms, 147 k-points, further k-points of its own for the field's response): 25 s on 16 vCPUs (AMD EPYC)."]}}